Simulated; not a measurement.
{"formula": "MgGeSb2", "space_group": "I-42d", "property": "point defect", "of": {"defect": "Sb vacancy"}, "method": {"name": "r²SCAN+rVV10 supercell at one k-point, searched from several starting structures in PBEsol, corrected for its size, and set against HSE06's band edges", "program": "VASP 6.6.1, with our DFT code for the band edges and the permittivity, and pydefect 0.10.1 for the correction", "known_error": "Seven anion vacancies' levels were 0.6 eV from measured ones on average; formation energies were 0.5 eV off for Schottky and Frenkel pairs, nearly all in halides, and a like calculation of neutral oxygen vacancies was 0.8 eV off."}, "notes": ["Charges from +3 to −3 were calculated, in a supercell of 48 atoms whose images lie 11.8 Å apart. There, at one mean-value k-point, away from Γ, VASP relaxed 21 defect structures with PBEsol, and then, with r²SCAN+rVV10, the best at each charge that the defect held. A relaxation stops, often at its first step in the second functional, once it is predicted to gain under 4 meV more in the first or 8 meV in the second, and that gain is counted. One that runs out of steps may have up to 50 meV left. The size correction (after Kumagai and Oba) uses a static permittivity of 14.1 to 14.9 by axis.", "The remaining notes are on the crystal's structure and ground state.", "Without spin–orbit coupling, a narrow gap in r²SCAN+rVV10 of a compound of Sb, Te, Hg or Tl can be too wide as well as too narrow.", "With spin–orbit coupling a gap in r²SCAN+rVV10 is usually too narrow, so it needn't be nearer the real one than the gap without."], "caution": "Some of these results are doubtful; see the notes after them.", "values": {"host_band_gap_eV": 1.0, "stable_charges": null, "transition_levels": [{"charges": "0/-1", "above_valence_band_eV": null, "below_conduction_band_eV": null}, {"charges": "-1/-2", "above_valence_band_eV": 0.97, "below_conduction_band_eV": 0.03}], "formation_energy_with_fermi_level_at_valence_band_top_eV": {"0": null, "-1": 2.05, "-2": 3.02, "-3": 4.1}, "formation_energy_with_fermi_level_in_mid_gap_eV": null, "growth_for_these_energies": {"favours_the_defect": "most", "chemical_potentials_from_elements_at_0_K_eV": {"Sb": 0.0}, "in_equilibrium_with": ["the phases into which the crystal would decompose, in its place", "elemental Sb"]}, "unpaired_electrons": {"-1": 0, "-2": 1}}, "structure": {"cell": {"a": 6.41, "c": 12.089}, "sites": [["Mg", "4a", 0, 0, 0], ["Ge", "4b", 0, 0, 0.5], ["Sb", "8d", 0.2717, 0.25, 0.125]], "relaxed_in": "r²SCAN+rVV10", "starting_structure": "a calculated one from the Alexandria database"}, "ground_state": {"method": "r²SCAN+rVV10", "program": "our DFT code", "energy_above_hull_meV_per_atom": 94, "magnetic_order": "none"}, "notes_on_the_results": {"notes": ["Aligned by the mean electrostatic potential, HSE06's valence-band top lies 0.16 eV below r²SCAN+rVV10's, and its conduction-band bottom 0.10 eV above r²SCAN+rVV10's, whose gap is 0.73 eV with the supercell's settings. These values leave out spin–orbit coupling, which narrows the ground state's gap by 0.16 eV. Unless it is said below, a deep level stays put while those edges move, so its depth changes by that edge's shift.", "At a charge of −1, one Mg atom nearby moves 1.4 Å towards the site, and then has 2 Ge at 2.89 to 3.00 Å and 3 Sb at 2.99 to 3.50 Å. At a charge of −2, with one unpaired electron and 70% of the atoms' spin on four Sb, two Ge and one Mg, one Mg atom nearby moves 1.7 Å towards the site, and then has 2 Ge at 2.79 to 2.86 Å and 2 Sb at 2.95 to 3.08 Å.", "These energies put the crystal 94 meV per atom above its competing phases of other formulas, so it is taken as level with them, which narrows the chemical potentials' range or fixes them.", "That near the conduction-band bottom, and at so high a charge, (−1/−2) may not lie in the gap at all, given the error of the correction for the cell's size.", "The charge +1 would be stable if its energy weren't taken to move with the valence-band top from r²SCAN to HSE06. In our runs HSE06 gave about two thirds of such defects a positive charge, so any level near that band may be wrong, and +1 may be stable. The hole at a charge of 0 may then be deep, so that charge's energy and levels aren't settled. That charge may be the lowest in mid-gap, so the energy there isn't settled.", "These numbers aren't settled, and are only for information. The charges that came out stable are 0, −1 and −2. With the Fermi level at the valence-band top, the formation energy came out at 2.03 eV at a charge of 0. Counted from the valence-band top, the runs put the level (0/−1) at 0.02 eV. In mid-gap the formation energy came out at 1.55 eV.", "With the Fermi level at the valence-band top, the formation energy is 2.31 eV at a charge of +1. By these runs that charge is never stable, and in a larger cell the defect may not keep it.", "No growth is in equilibrium with so unstable a crystal. Its own atoms' chemical potentials are on average 0.09 eV higher than those that are used, and one element's may be many times that, which would shift the formation energies, but not the levels.", "At a charge of −3, where it isn't stable, the last carriers may be the band's own, which only so small a cell holds near the defect. The level (−1/−2) lies inside r²SCAN's own conduction band, and would leave the gap if it moved with that edge to HSE06's. Only the nearest neighbours are listed, so longer bonds may be left out."]}, "run_times": {"this_property": ["Our DFT code, r²SCAN single point, 2 runs (8 atoms): 8 s (36 k-points) and 11 s (147 k-points) on 4 vCPUs (AMD EPYC).", "Our DFT code, r²SCAN single point with band energies, 2 runs (8 atoms, 5×5×5 k-mesh): 9 s (bands at 7 k-points) and 21 s (bands at 61 k-points) on 4 vCPUs (AMD EPYC).", "Our DFT code, HSE06 single point with band energies (8 atoms, 75 k-points, bands at 3 k-points): 64 s on 16 vCPUs (AMD EPYC).", "Our DFT code, r²SCAN single point with band energies (8 atoms, 75 k-points, bands at 4 k-points): 7 s on 4 vCPUs (AMD EPYC).", "Our DFT code, r²SCAN DFPT Γ-point phonons, permittivity and Born charges with their ground state (8 atoms, 147 k-points, further k-points of its own for the field's response): 59 s on 16 vCPUs (AMD EPYC).", "pydefect, finite-size charge corrections, 24 runs: 2 to 3 s each on 4 vCPUs, summing to 61 s.", "Its runs, timed or not, include those on the perfect crystal, and any on an element, but not those behind its hull of competing phases."]}}